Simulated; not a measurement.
{"formula": "SrZnTeO5", "space_group": "C2/c", "property": "infrared spectrum", "method": {"name": "r²SCAN, from the harmonic vibrations at Γ and the Born charges", "program": "dft", "known_error": "In our tests of r²SCAN on 200 measured infrared and Raman lines of 41 crystals, half of the frequencies were within 1.6% and nine in ten within 7%, soft ones worst, but no intensity was compared with a measurement."}, "notes": ["By symmetry, the optical modes are 9Ag + 12Bg, seen in Raman spectra alone; and 11Au + 13Bu, seen in infrared spectra alone.", "Only a few kinds of bond are examined in naming a mode's motion, so it may also stretch others.", "The lines are at their harmonic, transverse frequencies. Stability away from Γ wasn't calculated. Intensities are areas, averaged over directions and for a mole of the formula as it's written. A relative one has the largest as 100, and is null where symmetry forbids the line. Brackets give the direction of the field that is absorbed. Only the main shares of the kinetic energy are given.", "The values leave out spin–orbit coupling.", "The remaining notes are on the crystal's structure and ground state.", "The gap of an oxide of Zn, Cd, In or tetravalent Sn in r²SCAN is often half the real one."], "caution": "Some of these results are doubtful; see the notes after them.", "structure": {"cell": {"a": 6.773, "b": 9.397, "c": 7.418, "beta": 113.18}, "sites": [["Sr", "4e", 0, 0.334, 0.25], ["Zn", "4e", 0, 0.6911, 0.25], ["Te", "4a", 0, 0, 0], ["O", "4e", 0, 0.0655, 0.25], ["O", "8f", 0.094, 0.1902, 0.586], ["O", "8f", 0.206, 0.4464, 0.9222]], "relaxed_in": "r²SCAN", "starting_structure": "a calculated one from the Alexandria database"}, "values": {"infrared_active_lines": 24, "strongest_line_cm-1": 659, "its_intensity_km_per_mol": 847, "total_intensity_km_per_mol": 5089, "highest_polar_longitudinal_frequency_cm-1": 781, "lines": [{"frequency_cm-1": 53, "symmetry": "Bg", "relative_intensity": null, "raman_active": true, "kinetic_energy": "Sr 67%, O 32%"}, {"frequency_cm-1": 62, "symmetry": "Bg", "relative_intensity": null, "raman_active": true, "kinetic_energy": "O 48%, Zn 33%, Sr 20%"}, {"frequency_cm-1": 65, "symmetry": "Bu (⊥ b)", "relative_intensity": 8, "raman_active": false, "kinetic_energy": "Sr 67%, Te 20%"}, {"frequency_cm-1": 123, "symmetry": "Bu (⊥ b)", "relative_intensity": 2, "raman_active": false, "kinetic_energy": "Zn 45%, Te 23%, Sr 20%"}, {"frequency_cm-1": 124, "symmetry": "Ag", "relative_intensity": null, "raman_active": true, "kinetic_energy": "Sr 55%, Zn 23%, O 22%"}, {"frequency_cm-1": 137, "symmetry": "Bg", "relative_intensity": null, "raman_active": true, "kinetic_energy": "Zn 64%, Sr 25%"}, {"frequency_cm-1": 143, "symmetry": "Au (∥ b)", "relative_intensity": 0, "raman_active": false, "kinetic_energy": "Te 38%, Sr 27%, Zn 22%"}, {"frequency_cm-1": 163, "symmetry": "Bu (⊥ b)", "relative_intensity": 0, "raman_active": false, "kinetic_energy": "Zn 45%, Te 26%, Sr 18%"}, {"frequency_cm-1": 178, "symmetry": "Bu (⊥ b)", "relative_intensity": 13, "raman_active": false, "kinetic_energy": "O 34%, Te 30%, Zn 25%"}, {"frequency_cm-1": 179, "symmetry": "Bg", "relative_intensity": null, "raman_active": true, "kinetic_energy": "Sr 69%, Zn 23%"}, {"frequency_cm-1": 181, "symmetry": "Ag", "relative_intensity": null, "raman_active": true, "kinetic_energy": "Zn 56%, O 23%, Sr 22%"}, {"frequency_cm-1": 200, "symmetry": "Au (∥ b)", "relative_intensity": 0, "raman_active": false, "kinetic_energy": "O 36%, Sr 30%, Te 25%"}, {"frequency_cm-1": 207, "symmetry": "Bu (⊥ b)", "relative_intensity": 11, "raman_active": false, "kinetic_energy": "O 33%, Sr 28%, Zn 20%"}, {"frequency_cm-1": 214, "symmetry": "Au (∥ b)", "relative_intensity": 24, "raman_active": false, "kinetic_energy": "O 39%, Zn 24%, Te 21%"}, {"frequency_cm-1": 216, "symmetry": "Bg", "relative_intensity": null, "raman_active": true, "kinetic_energy": "O 65%, Zn 23%"}, {"frequency_cm-1": 233, "symmetry": "Ag", "relative_intensity": null, "raman_active": true, "kinetic_energy": "O 78%, Sr 22%"}, {"frequency_cm-1": 234, "symmetry": "Bg", "relative_intensity": null, "raman_active": true, "kinetic_energy": "O 55%, Zn 39%"}, {"frequency_cm-1": 246, "symmetry": "Au (∥ b)", "relative_intensity": 3, "raman_active": false, "kinetic_energy": "Te 60%, O 33%"}, {"frequency_cm-1": 287, "symmetry": "Bu (⊥ b)", "relative_intensity": 46, "raman_active": false, "kinetic_energy": "O 77%, Te 20%"}, {"frequency_cm-1": 289, "symmetry": "Bu (⊥ b)", "relative_intensity": 55, "raman_active": false, "kinetic_energy": "O 84%"}, {"frequency_cm-1": 315, "symmetry": "Ag", "relative_intensity": null, "raman_active": true, "kinetic_energy": "O 99%"}, {"frequency_cm-1": 329, "symmetry": "Au (∥ b)", "relative_intensity": 7, "raman_active": false, "kinetic_energy": "O 57%, Te 31%"}, {"frequency_cm-1": 349, "symmetry": "Bu (⊥ b)", "relative_intensity": 19, "raman_active": false, "kinetic_energy": "O 59%, Te 32%"}, {"frequency_cm-1": 358, "symmetry": "Ag", "relative_intensity": null, "raman_active": true, "kinetic_energy": "O 81%, Zn 19%"}, {"frequency_cm-1": 373, "symmetry": "Bg", "relative_intensity": null, "raman_active": true, "kinetic_energy": "O 92%"}, {"frequency_cm-1": 387, "symmetry": "Bu (⊥ b)", "relative_intensity": 0, "raman_active": false, "kinetic_energy": "O 89%"}, {"frequency_cm-1": 395, "symmetry": "Au (∥ b)", "relative_intensity": 26, "raman_active": false, "kinetic_energy": "O 83%"}, {"frequency_cm-1": 399, "symmetry": "Bg", "relative_intensity": null, "raman_active": true, "kinetic_energy": "O 97%"}, {"frequency_cm-1": 420, "symmetry": "Au (∥ b)", "relative_intensity": 2, "raman_active": false, "kinetic_energy": "O 78%, Te 19%"}, {"frequency_cm-1": 439, "symmetry": "Bu (⊥ b)", "relative_intensity": 84, "raman_active": false, "kinetic_energy": "O 68%, Te 22%"}, {"frequency_cm-1": 451, "symmetry": "Ag", "relative_intensity": null, "raman_active": true, "kinetic_energy": "O 99%"}, {"frequency_cm-1": 464, "symmetry": "Au (∥ b)", "relative_intensity": 17, "raman_active": false, "kinetic_energy": "O 91%"}, {"frequency_cm-1": 473, "symmetry": "Au (∥ b)", "relative_intensity": 33, "raman_active": false, "kinetic_energy": "O 65%, Te 34%"}, {"frequency_cm-1": 479, "symmetry": "Bg", "relative_intensity": null, "raman_active": true, "kinetic_energy": "O 95%"}, {"frequency_cm-1": 510, "symmetry": "Ag", "relative_intensity": null, "raman_active": true, "kinetic_energy": "O 100%"}, {"frequency_cm-1": 605, "symmetry": "Bg", "relative_intensity": null, "raman_active": true, "kinetic_energy": "O 100%", "motion": "stretches Te–O and Zn–O"}, {"frequency_cm-1": 621, "symmetry": "Ag", "relative_intensity": null, "raman_active": true, "kinetic_energy": "O 99%", "motion": "stretches Te–O and Zn–O"}, {"frequency_cm-1": 628, "symmetry": "Bg", "relative_intensity": null, "raman_active": true, "kinetic_energy": "O 99%", "motion": "stretches Te–O"}, {"frequency_cm-1": 636, "symmetry": "Bu (⊥ b)", "relative_intensity": 43, "raman_active": false, "kinetic_energy": "O 89%", "motion": "stretches Te–O"}, {"frequency_cm-1": 653, "symmetry": "Au (∥ b)", "relative_intensity": 74, "raman_active": false, "kinetic_energy": "O 90%", "motion": "stretches Te–O"}, {"frequency_cm-1": 659, "symmetry": "Bu (⊥ b)", "relative_intensity": 100, "raman_active": false, "kinetic_energy": "O 92%", "motion": "stretches Te–O"}, {"frequency_cm-1": 724, "symmetry": "Bu (⊥ b)", "relative_intensity": 32, "raman_active": false, "kinetic_energy": "O 96%", "motion": "stretches Te–O"}, {"frequency_cm-1": 740, "symmetry": "Au (∥ b)", "relative_intensity": 2, "raman_active": false, "kinetic_energy": "O 92%", "motion": "stretches Te–O and Zn–O"}, {"frequency_cm-1": 740, "symmetry": "Ag", "relative_intensity": null, "raman_active": true, "kinetic_energy": "O 100%", "motion": "stretches Te–O and Zn–O"}, {"frequency_cm-1": 792, "symmetry": "Bg", "relative_intensity": null, "raman_active": true, "kinetic_energy": "O 99%", "motion": "stretches Te–O"}]}, "ground_state": {"method": "r²SCAN", "program": "dft", "energy_above_hull_meV_per_atom": 5, "magnetic_order": "none"}, "notes_on_the_results": {"notes": ["The second strongest line, at 439 cm⁻¹, is 84% as strong as the strongest, so a small error could make them change places.", "The Born charges, as means over directions and each element's atoms, are 2.52 for Sr, 2.19 for Zn, 5.20 for Te and −1.98 for O. A line's dipole needn't follow from the mean Born charges, since their principal values run from −3.73 to −1.17 for O."]}, "run_times": {"this_property": ["r²SCAN DFPT Γ-point phonons, permittivity and Born charges with their ground state (16 atoms, 84 k-points, further k-points of its own for the field's response): 74 s on 16 vCPUs (Intel Xeon)."]}}